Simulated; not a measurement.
{"series": "Core levels of the compounds M(dmamp)2, as free molecules", "what_changes": "the central atom M", "about": "These values are gathered from the members' own records, and the series may have further members that aren't given here. A pair of members is compared in the methods that have both. The methods disagree on it if two put it in opposite orders, each by more than any stated margin, and it's otherwise too close to tell if one is within that margin. Signs are counted likewise. A percentage is null where the mean size is within the margin. Agreement between methods doesn't show that they're right.", "quantities": [{"quantity": "O 1s binding energy from the vacuum level, in eV", "methods_and_checks": ["Plane-wave PAW DFT in VASP 6.6.1, as the difference of total energies with and without a core hole, corrected on a surface for the hole's periodic images. Each functional takes the same structure, which r²SCAN+rVV10 in our DFT code relaxed, mostly from a learned potential's proposal. Each element's binding energies are tied to one measured line, so the functionals' agreement on their size shows little, and it's their changes between members that test them. The runs have a frozen core, and on our test molecules r²SCAN's 2p shifts of Al, Si, P and S were on average 6 to 7% larger than all-electron PySCF's, by up to 0.6 eV, and some metals' were off by as large a share or more. A small shift whose initial- and final-state parts nearly cancel can be off by a larger one. A member with unlike atoms of an element gives the sort that its note names. Unless the quantity names an element, that atom can be of another element from one member to the next, as the one that binds comes first. Outside metals each face has its own zero, its vacuum level, so a change of binding energy between faces includes that of their potentials, and spectra wouldn't show it as it stands. Members can differ in their site and coverage, and their own records have the known errors."], "members": [{"member": "Ni(dmamp)2", "note": "1s of O bonded to C and Ni; its sort is unchecked against measurements", "r²SCAN": 535.01, "HSE06": 534.95, "RPBE": 534.93, "PBEsol": 535.22}, {"member": "Ge(dmamp)2", "note": "1s of O bonded to C and Ge; only 1 of the 2 such atoms", "r²SCAN": 535.55, "HSE06": 535.52, "RPBE": 535.44, "PBEsol": 535.7}, {"member": "Sn(dmamp)2", "note": "1s of O bonded to C and Sn", "r²SCAN": 535.19, "HSE06": 535.14, "RPBE": 535.08, "PBEsol": 535.34}], "agreement": {"margin": 0.1, "all methods": {"on_each_member's_sign": {"agree": 3, "disagree": 0}, "on_each_pair's_order": {"agree": 3, "disagree": 0}}, "HSE06 against r²SCAN": {"on_each_member's_sign": {"agree": 3, "disagree": 0}, "on_each_pair's_order": {"agree": 3, "disagree": 0}, "mean_difference": -0.0467, "mean_absolute_difference_as_percent_of_the_mean_size": 0.0, "mean_absolute_difference_in_changes_between_members_as_percent_of_their_mean_size": 5.6}, "RPBE against r²SCAN": {"on_each_member's_sign": {"agree": 3, "disagree": 0}, "on_each_pair's_order": {"agree": 3, "disagree": 0}, "mean_difference": -0.1, "mean_absolute_difference_as_percent_of_the_mean_size": 0.0, "mean_absolute_difference_in_changes_between_members_as_percent_of_their_mean_size": 5.6}, "PBEsol against r²SCAN": {"on_each_member's_sign": {"agree": 3, "disagree": 0}, "on_each_pair's_order": {"agree": 3, "disagree": 0}, "mean_difference": 0.17, "mean_absolute_difference_as_percent_of_the_mean_size": 0.0, "mean_absolute_difference_in_changes_between_members_as_percent_of_their_mean_size": 11.1}}}, {"quantity": "C 1s binding energy from the vacuum level, in eV", "methods_and_checks": ["Plane-wave PAW DFT in VASP 6.6.1, as the difference of total energies with and without a core hole, corrected on a surface for the hole's periodic images. Each functional takes the same structure, which r²SCAN+rVV10 in our DFT code relaxed, mostly from a learned potential's proposal. Each element's binding energies are tied to one measured line, so the functionals' agreement on their size shows little, and it's their changes between members that test them. The runs have a frozen core, and on our test molecules r²SCAN's 2p shifts of Al, Si, P and S were on average 6 to 7% larger than all-electron PySCF's, by up to 0.6 eV, and some metals' were off by as large a share or more. A small shift whose initial- and final-state parts nearly cancel can be off by a larger one. A member with unlike atoms of an element gives the sort that its note names. Unless the quantity names an element, that atom can be of another element from one member to the next, as the one that binds comes first. Outside metals each face has its own zero, its vacuum level, so a change of binding energy between faces includes that of their potentials, and spectra wouldn't show it as it stands. Members can differ in their site and coverage, and their own records have the known errors."], "members": [{"member": "Ni(dmamp)2", "note": "1s of C bonded to O and 3 C; its sort is unchecked against measurements", "r²SCAN": 291.04, "HSE06": 291.12, "RPBE": 290.94, "PBEsol": 291.15}, {"member": "Ge(dmamp)2", "note": "1s of C bonded to O and 3 C; only 1 of the 2 such atoms", "r²SCAN": 291.27, "HSE06": 291.35, "RPBE": 291.17, "PBEsol": 291.37}, {"member": "Sn(dmamp)2", "note": "1s of C bonded to O and 3 C", "r²SCAN": 291.16, "HSE06": 291.22, "RPBE": 291.05, "PBEsol": 291.26}], "agreement": {"margin": 0.1, "all methods": {"on_each_member's_sign": {"agree": 3, "disagree": 0}, "on_each_pair's_order": {"agree": 2, "disagree": 0, "too_close_to_tell": 1}}, "HSE06 against r²SCAN": {"on_each_member's_sign": {"agree": 3, "disagree": 0}, "on_each_pair's_order": {"agree": 2, "disagree": 0, "too_close_to_tell": 1}, "mean_difference": 0.0733, "mean_absolute_difference_as_percent_of_the_mean_size": 0.0, "mean_absolute_difference_in_changes_between_members_as_percent_of_their_mean_size": 8.7}, "RPBE against r²SCAN": {"on_each_member's_sign": {"agree": 3, "disagree": 0}, "on_each_pair's_order": {"agree": 3, "disagree": 0}, "mean_difference": -0.103, "mean_absolute_difference_as_percent_of_the_mean_size": 0.0, "mean_absolute_difference_in_changes_between_members_as_percent_of_their_mean_size": 4.3}, "PBEsol against r²SCAN": {"on_each_member's_sign": {"agree": 3, "disagree": 0}, "on_each_pair's_order": {"agree": 3, "disagree": 0}, "mean_difference": 0.103, "mean_absolute_difference_as_percent_of_the_mean_size": 0.0, "mean_absolute_difference_in_changes_between_members_as_percent_of_their_mean_size": 4.3}}}, {"quantity": "N 1s binding energy from the vacuum level, in eV", "methods_and_checks": ["Plane-wave PAW DFT in VASP 6.6.1, as the difference of total energies with and without a core hole, corrected on a surface for the hole's periodic images. Each functional takes the same structure, which r²SCAN+rVV10 in our DFT code relaxed, mostly from a learned potential's proposal. Each element's binding energies are tied to one measured line, so the functionals' agreement on their size shows little, and it's their changes between members that test them. The runs have a frozen core, and on our test molecules r²SCAN's 2p shifts of Al, Si, P and S were on average 6 to 7% larger than all-electron PySCF's, by up to 0.6 eV, and some metals' were off by as large a share or more. A small shift whose initial- and final-state parts nearly cancel can be off by a larger one. A member with unlike atoms of an element gives the sort that its note names. Unless the quantity names an element, that atom can be of another element from one member to the next, as the one that binds comes first. Outside metals each face has its own zero, its vacuum level, so a change of binding energy between faces includes that of their potentials, and spectra wouldn't show it as it stands. Members can differ in their site and coverage, and their own records have the known errors."], "members": [{"member": "Ni(dmamp)2", "note": "1s of N bonded to 3 C and Ni; its sort is unchecked against measurements", "r²SCAN": 405.39, "HSE06": 405.47, "RPBE": 405.36, "PBEsol": 405.59}, {"member": "Ge(dmamp)2", "note": "1s of N bonded to 3 C and Ge", "r²SCAN": 404.96, "HSE06": 405.03, "RPBE": 404.91, "PBEsol": 405.12}, {"member": "Sn(dmamp)2", "note": "1s of N bonded to 3 C and Sn", "r²SCAN": 404.82, "HSE06": 404.88, "RPBE": 404.77, "PBEsol": 404.97}], "agreement": {"margin": 0.1, "all methods": {"on_each_member's_sign": {"agree": 3, "disagree": 0}, "on_each_pair's_order": {"agree": 3, "disagree": 0}}, "HSE06 against r²SCAN": {"on_each_member's_sign": {"agree": 3, "disagree": 0}, "on_each_pair's_order": {"agree": 3, "disagree": 0}, "mean_difference": 0.07, "mean_absolute_difference_as_percent_of_the_mean_size": 0.0, "mean_absolute_difference_in_changes_between_members_as_percent_of_their_mean_size": 3.5}, "RPBE against r²SCAN": {"on_each_member's_sign": {"agree": 3, "disagree": 0}, "on_each_pair's_order": {"agree": 3, "disagree": 0}, "mean_difference": -0.0433, "mean_absolute_difference_as_percent_of_the_mean_size": 0.0, "mean_absolute_difference_in_changes_between_members_as_percent_of_their_mean_size": 3.5}, "PBEsol against r²SCAN": {"on_each_member's_sign": {"agree": 3, "disagree": 0}, "on_each_pair's_order": {"agree": 3, "disagree": 0}, "mean_difference": 0.17, "mean_absolute_difference_as_percent_of_the_mean_size": 0.0, "mean_absolute_difference_in_changes_between_members_as_percent_of_their_mean_size": 8.8}}}]}